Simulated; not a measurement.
{"formula": "Ge4Te3S", "space_group": "P2/c", "property": "dielectric response", "method": {"name": "r²SCAN perturbation theory for the field, and r²SCAN+rVV10 finite displacements for the vibrations, at 0 K", "program": "dft", "known_error": "In our tests against measurements, in r²SCAN, electronic permittivities of main-group and closed-shell compounds were typically 4% too high (65 crystals)."}, "notes": ["In our tests on crystals that have gaps under 1.5 eV and no Pb or Bi, the electronic permittivity was up to 40% off.", "The indices and the reflectance, at normal incidence, hold well below the gap and above the vibrations, and the polarisability is by Clausius and Mossotti's relation. A single permittivity is a mean over directions, and the single index and the reflectance follow from the mean electronic permittivity. The principal indices are listed lowest first, and the birefringence is their spread.", "Tensors have x along a and y in the plane of a and b, and a Born tensor is that of the atom at its site's listed position, with a row for each direction of the field. An element's sites are numbered in the structure's order.", "The listed frequencies are harmonic, at Γ and transverse, with each degenerate set given once, and a negative one is imaginary. Stability away from Γ wasn't calculated.", "The values leave out spin–orbit coupling."], "caution": "Some of these results are doubtful; see the notes after them.", "values": {"static_permittivity": null, "electronic_permittivity": 43.2, "ionic_permittivity": null, "refractive_index": 6.57, "principal_refractive_indices": [5.604, 6.342, 7.618], "birefringence": 2.015, "reflectance_below_the_gap": 0.542, "electronic_polarisability_Å3_per_formula_unit": 45.8, "static_permittivity_tensor": null, "electronic_permittivity_tensor": [[50.8, 0, -8.7], [0, 31.4, 0], [-8.7, 0, 47.5]], "born_charges_e": [{"site": "Ge1", "mean": 5.72, "tensor": [[6.28, 2.24, -0.72], [1.58, 4.65, 1.93], [-0.63, 1.72, 6.22]]}, {"site": "Ge2", "mean": 6.2, "tensor": [[7.53, 1.39, -1.2], [1.29, 3.73, 1.72], [-1.11, 1.07, 7.35]]}, {"site": "Te1", "mean": -4.53, "tensor": [[-6.75, 0, 1.45], [0, -2.05, 0], [2.36, 0, -4.78]]}, {"site": "Te2", "mean": -6.75, "tensor": [[-7.03, 0, -0.2], [0, -5.42, 0], [-0.38, 0, -7.79]]}, {"site": "Te3", "mean": -7.14, "tensor": [[-6.95, 0, 1.49], [0, -6.33, 0], [0.55, 0, -8.14]]}, {"site": "S", "mean": -5.42, "tensor": [[-6.88, 0, 1.09], [0, -2.94, 0], [0.95, 0, -6.44]]}], "infrared_active_frequencies_cm-1": [-104, 25, 68, 71, 75, 76, 84, 85, 87, 99, 111, 114, 115, 119, 126, 142, 155, 165, 176, 229, 253], "permittivity_that_each_adds": null, "other_optical_frequencies_cm-1": [-78, 38, 49, 57, 58, 73, 74, 77, 79, 84, 91, 95, 99, 100, 115, 115, 122, 125, 143, 158, 168, 176, 230, 257], "highest_polar_longitudinal_frequency_cm-1": 259}, "structure": {"cell": {"a": 7.114, "b": 8.612, "c": 7.163, "beta": 110.44}, "sites": [["Ge", "4g", 0.2469, 0.1478, 0.4915], ["Ge", "4g", 0.2774, 0.3375, 0.0244], ["Te", "2e", 0, 0.3674, 0.25], ["Te", "2e", 0, 0.8782, 0.25], ["Te", "2f", 0.5, 0.622, 0.25], ["S", "2f", 0.5, 0.1541, 0.25]], "relaxed_in": "r²SCAN+rVV10", "starting_structure": "a calculated one from the Alexandria database"}, "ground_state": {"method": "r²SCAN+rVV10", "program": "dft", "energy_above_hull_meV_per_atom": 79, "magnetic_order": "none"}, "notes_on_the_results": {"notes": ["The least direct gap is only 0.48 eV in r²SCAN+rVV10, whose gaps are usually too narrow, so the electronic permittivity and the figures that grow with it may be too large. In our tests r²SCAN's ε∞ was 7% above measurement in GaAs, but 29% in Cu₂O, whose band edge has d states.", "The static permittivity is too unsure to count as a result. A vibration at Γ is imaginary, at 104i cm⁻¹, so in r²SCAN+rVV10 the crystal would distort, unless zero-point motion or heat holds it. The ions' response holds only at a minimum. Moving the atoms along the vibration at 104i cm⁻¹ would lower the space group to Pc. From the electrons and the real vibrations alone, the static permittivity would be 89.9 along b, and from 112 to 1135 in the plane of a and c, with a mean of 446. That leaves out a polar vibration that came out imaginary or at zero, so a real crystal's value may be far higher for a field along that vibration's dipole.", "The lowest optical vibration's kinetic energy is 56% Ge, 26% S and 18% Te, and the highest one's 69% S and 29% Ge.", "By site, the lowest vibration's kinetic energy is 53% Ge1 and 26% S.", "The structure's symmetry forbids piezoelectricity.", "The remaining notes are on the crystal's structure and ground state.", "In r²SCAN+rVV10, a gap as narrow as this crystal's is often half the real one, or less."]}, "run_times": {"this_property": ["r²SCAN+rVV10 finite-difference Γ-point phonons with their ground state (16 atoms, 120 k-points): 18 s on one H100 GPU.", "r²SCAN DFPT permittivity and Born charges with their ground state (16 atoms, 120 k-points, 960-point k-mesh for the density and further k-points of its own for the field's response): 27 s on one H100 GPU.", "Together these used 45 s of an H100."]}}